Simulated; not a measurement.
{"property": "capture of carriers at a defect's level", "host": "α-Al₂O₃", "formula": "Al2O3", "space_group": "R-3c", "defect": "N on a site of O next to N on a site of O", "symbol": "N_O–N_O", "level": "(+1/0)", "series": ["Capture at the levels of N_O–N_O in α-Al₂O₃", "Capture at the (+1/0) level of N_O in α-Al₂O₃, alone and with a neighbouring defect"], "method": "Every value is calculated by DFT, and not measured, in our plane-wave PAW DFT code. Each is under its method's name: the screened hybrid HSE06; DD-r²SCAN, which is r²SCAN with a share of 1/ε∞ = 0.322 of unscreened exact exchange; the middle-range hybrid HISS; or plain r²SCAN, whose gap is too narrow. The cell has 190 sites, on r²SCAN's lattice, with one mean-value k-point and smooth cutoffs centred on 510 eV (HSE06 and HISS) and 540 eV (DD-r²SCAN and r²SCAN). Each charge's start came from a search of many sites, shapes and spins in r²SCAN and HSE06, on an earlier build. HSE06 relaxed those starts. To find two states that a downhill path joins, one charge's structure is then given the other charge and relaxed. Each method relaxed both states at those spins, and followed each along the line through the minima, with closed shells kept unpolarised. Lower electronic states were searched for at both minima's structures, and not at the other points. The points take a looser SCF tolerance than the default, which moved a test's energy by under 0.2 meV. Where the carrier leaves its orbital on the defect, the difference of the two curves is extended as a straight line. Levels have Kumagai and Oba's correction (Phys. Rev. B 89, 195205), and count from that method's own band edges. The ions beyond the cell are added, as a second vibration that a point charge displaces, to the relaxation energies, Huang–Rhys factors, light, barriers and cross-sections. Cross-sections follow Alkauskas, Yan and Van de Walle (Phys. Rev. B 90, 075202), on each method's anharmonic curves. All take HSE06's electron–phonon coupling with the bands within 26 meV of the edge, uncorrected for the cell's charge, and a point charge's Sommerfeld factor at HSE06's harmonic mean mass. That analysis is by our own code. There is no spin–orbit coupling, dispersion term, vibrational entropy or narrowing of the gap by vibrations.", "lab_check": {"result": "This kind missed most of the marks that were set before it was compared with measurements. Only its levels passed. The figures are HSE06's, mostly for Si, Ge and GaN, and no gate oxide or silicon nitride was checked.", "levels": "Passed in HSE06 and DD-r²SCAN, and missed in the other two. 55 of 57 were found, and missed by 0.13 eV on average (10% of the gap), and by up to 0.67. DD-r²SCAN's missed by 0.13, HISS's by 0.18 and r²SCAN's by 0.28. Differences within a host missed by 0.14 eV, which is 90% of their mean size, though those over 0.2 eV had the right sign in 93% of pairs. The only three in oxides (Ga₂O₃ and ZnO) were all about 0.4 eV too shallow (34 to 71% of their depth). HSE06's gaps of GaN and AlN are 8% too narrow, and the other hybrids' 5 to 16% too wide. Oxides' gaps may be further off.", "relaxation_energies": "Missed. 20 were too large by 0.17 eV on average (53% of the measured mean), as an offset and not a factor, and the other hybrids' were larger still. In GaN about 0.07 eV of that comes from how the measured ones are defined. Changes within a host were good to 28%, and those over 0.1 eV had the right sign in 96% of pairs. Ten phonon energies were 37% too low, largely as they leave out the ions beyond the cell.", "light": "Missed. All 16 energies were too low, by 0.45 eV on average (17%; DD-r²SCAN's missed by 12% and HISS's by 11%) and by up to 1.3 in ZnO, though changes over 0.2 eV within a host all had the right sign. Ten widths in GaN were within 11% on average, but their order was unreliable.", "cross_sections": "Missed badly. 30 of 44 got a value. The 16 that release under three times their relaxation energy were off by a median factor of 10, and by up to 10⁵. The other 14 were off by a median factor of about 6,000, and by up to 10¹⁰ or more, nearly all too low, as were all 7 at attractive centres.", "barriers": "Missed. The cross-sections' own had a value for only 11, which missed by 0.02 eV on average, or as much as their size. Of the 16 classical barriers on the curves, 8 were under 0.1 eV, and the rest were 0.12 to 2.3 eV. So a high barrier or a small cross-section here doesn't show that the real capture is slow."}, "known_error": "A random sample, of 69 levels of 25 defects, was repeated in HSE06 in a cell about twice as large, at one k-point. In gaps over 2 eV the levels moved by 0.3% of the gap on average, the relaxation energies by 1.5% of their mean and the barriers by 5% of theirs. In narrower gaps those were 1.3%, 7% and 27%, the last mostly in a few cases. Cross-sections typically moved under twofold, but at worst by over 10⁵ (in Ge). By the later, fuller set of those repeats, about one in nine distances between the minima, and one in seven Huang–Rhys factors, moved by 10% or more. Searching 26 crossings in all coordinates changed their barriers by about 20% of their mean, and lowered 5 by over 0.1 eV. In a small cell, VASP's HSE06 repeated 172 sums of the two relaxation energies to 0.3% of their mean in the wider gaps, and to 0.5% in the narrower. In one more it ended in another electronic state, and was 55% higher. A barrier that rests on an extended curve is rough. Searching 61 defects again, with three times the random moves, found a lower state at 7 of their 183 stable charges (4%).", "definitions": "Q is the mass-weighted distance along the straight line from the higher charge's minimum (x = 0) to the lower's (x = 1). A charge's relaxation energy is its energy at the other's structure above its own minimum. Its phonon energy is from the cell's curvature along Q about that minimum, and its Huang–Rhys factor counts the phonons in its relaxation. A barrier on the curves is the least classical energy at which the two states meet, with the carrier at its band's edge. Tunnelling or a crossing off the line can make a real activation energy far lower, and a repulsive centre's field adds to it. Marcus's is (released − λ)²/4λ, for the mean relaxation energy λ, where the two are within twofold. A capture is inverted if it releases more than the final charge's relaxation energy. Light's energies are vertical ones, between the level and that band's edge. They're given where they lie in the gap and both charges keep the carrier on the defect, and don't show that it glows. A width is at half height, for a Gaussian. It takes one vibration along the line for all those in the cell, and so is narrower than they would give wherever soft and stiff ones both take part. A cross-section is for direct capture by many phonons alone, into one final structure, and is the coefficient over √(3kT/m), with the density-of-states mass. It leaves out capture through excited or hydrogen-like states, other vibrations, Auger capture and light, so a real one can be far larger. The carrier is taken to be in its band, though many oxides trap holes by themselves. A host's atom between the sites, with an empty site beside it, has sometimes just swung aside by about 1 Å, with its bonds whole. A small v is a vacancy.", "notes_with_values_in_HSE06_unless_they_name_another_method": ["Some of these results are doubtful; see the notes after them."], "band_gap_eV": {"HSE06": 8.11, "DD-r²SCAN": 10.15, "HISS": 9.45, "r²SCAN": 7.15}, "level_above_valence_band_eV": {"HSE06": 2.34, "DD-r²SCAN": 3.42, "HISS": 2.98, "r²SCAN": 1.53}, "distance_between_the_minima_u½Å": {"HSE06": 1.62, "DD-r²SCAN": 1.71, "HISS": 1.68, "r²SCAN": 1.63}, "longest_move_of_an_atom_Å": {"HSE06": 0.23, "DD-r²SCAN": 0.25, "HISS": 0.24, "r²SCAN": 0.25}, "part_of_each_relaxation_energy_from_ions_beyond_the_cell_eV": 0.39, "states": [{"charge": 1, "net_spin_μB": 1, "structure_in_HSE06": "One N lies 0.62 Å from a 4-fold site of O, with 1 N at 1.42 Å, 3 Al at 1.93 to 2.05 Å and 1 O at 2.50 Å. One N lies 0.78 Å from a 4-fold site of O, with 1 N at 1.42 Å and 3 Al at 1.86 to 2.01 Å. Those two atoms are 1.42 Å apart.", "relaxation_energy_eV": {"HSE06": 1.68, "DD-r²SCAN": 1.84, "HISS": 1.84, "r²SCAN": 1.49}, "phonon_energy_meV": {"HSE06": 72, "DD-r²SCAN": 72, "HISS": 72, "r²SCAN": 72}, "Huang_Rhys_factor": {"HSE06": 21.0, "DD-r²SCAN": 24.0, "HISS": 24.0, "r²SCAN": 19.0}}, {"charge": 0, "net_spin_μB": 0, "structure_in_HSE06": "One N lies 0.41 Å from a 4-fold site of O, with 1 N at 1.65 Å and 4 Al at 1.89 to 2.19 Å. One N lies 0.70 Å from a 4-fold site of O, with 1 N at 1.65 Å and 3 Al at 1.82 to 1.96 Å. Those two atoms are 1.65 Å apart.", "relaxation_energy_eV": {"HSE06": 1.78, "DD-r²SCAN": 1.91, "HISS": 1.9, "r²SCAN": 1.76}, "phonon_energy_meV": {"HSE06": 65, "DD-r²SCAN": 65, "HISS": 66, "r²SCAN": 63}, "Huang_Rhys_factor": {"HSE06": 25.0, "DD-r²SCAN": 27.0, "HISS": 26.0, "r²SCAN": 25.0}}], "electron_capture": {"reaction": "N_O–N_O(+1) + e⁻ → N_O–N_O(0)", "centre": "attractive", "energy_released_eV": {"HSE06": 5.77, "DD-r²SCAN": 6.72, "HISS": 6.47, "r²SCAN": 5.62}, "barrier_on_the_curves_eV": {"HSE06": "over 2.5", "DD-r²SCAN": "over 2.5", "HISS": "over 2.5", "r²SCAN": "over 2.5"}, "Marcus's_barrier_eV": {"HSE06": 2.37, "DD-r²SCAN": "over 2.5", "HISS": "over 2.5", "r²SCAN": 2.46}, "emitted_light_eV": {"HSE06": 3.99, "DD-r²SCAN": 4.81, "HISS": 4.57, "r²SCAN": 3.87}, "its_width_at_0_K_eV": {"HSE06": 0.86, "DD-r²SCAN": 0.88, "HISS": 0.88, "r²SCAN": 0.86}, "absorbed_light_that_frees_the_carrier_eV": {"HSE06": 7.45, "DD-r²SCAN": 8.56, "HISS": 8.31, "r²SCAN": 7.12}, "doubts_on_the_cross_section": "In HSE06 the capture releases over three times its relaxation energy, where one vibration gives far too little, and other routes usually take over. An attractive centre often captures much faster through its hydrogen-like states.", "direct_multiphonon_cross_section_at_300_K_cm²": {"HSE06": "under 1e-24", "DD-r²SCAN": "under 1e-24", "HISS": "under 1e-24", "r²SCAN": "under 1e-24"}, "in_HSE06": {"coupling_eV_per_u½Å": 0.0083, "coupling_taken_at": "N_O–N_O(+1)", "Sommerfeld_factor_at_300_K": 10.0}}, "hole_capture": {"reaction": "N_O–N_O(0) + h⁺ → N_O–N_O(+1)", "centre": "neutral", "energy_released_eV": {"HSE06": 2.34, "DD-r²SCAN": 3.42, "HISS": 2.98, "r²SCAN": 1.53}, "barrier_rests_on_an_extended_curve_in": "HSE06, DD-r²SCAN and HISS", "barrier_on_the_curves_eV": {"HSE06": 0.06, "r²SCAN": 0.0}, "Marcus's_barrier_eV": {"HSE06": 0.05, "DD-r²SCAN": 0.32, "HISS": 0.16, "r²SCAN": 0.0}, "emitted_light_eV": {"HSE06": 0.67, "DD-r²SCAN": 1.59, "HISS": 1.14}, "absorbed_light_that_frees_the_carrier_eV": {"HSE06": 4.12, "DD-r²SCAN": 5.34, "HISS": 4.87, "r²SCAN": 3.28}, "direct_multiphonon_cross_section_at_300_K_cm²": {"HSE06": 5e-17, "DD-r²SCAN": 7.2e-19, "HISS": 9.3e-18, "r²SCAN": 1.9e-16}, "its_range_among_the_hybrids_in_decades": 1.8, "in_HSE06": {"coupling_eV_per_u½Å": 0.0051, "coupling_taken_at": "N_O–N_O(+1)", "Sommerfeld_factor_at_300_K": 1.0, "coefficient_at_300_K_cm³_per_s": 4e-10, "cross_section_cm²": {"150 K": 6.4e-17, "450 K": 4.6e-17}, "its_activation_energy_near_300_K_eV": -0.01}}, "agreement_between_methods": {"the_level_lies": {"in the gap's lower half": "HSE06, DD-r²SCAN, HISS and r²SCAN"}, "the_lower_barrier_on_the_curves_is": {"the hole's": "HSE06, DD-r²SCAN, HISS and r²SCAN"}, "the_electron's_capture_is": {"inverted": "HSE06, DD-r²SCAN, HISS and r²SCAN"}, "the_hole's_capture_is": {"inverted": "HSE06, DD-r²SCAN, HISS and r²SCAN"}, "range_of_λ_among_the_hybrids_as_percent_of_its_mean": 8}, "atoms_in_HSE06": {"orbital_that_takes_the_carrier": "By Löwdin's projections at x = 0.5 and one k-point, which can make like atoms differ, it has 47% on N1 (mostly p) and 26% on N2 (mostly p), and 1% on the half of the atoms that is furthest from the defect.", "bonds_and_near_distances_that_change_most_Å_from_+1_to_0": ["Al6–N1 2.544 → 2.193", "N1–N2 1.417 → 1.650", "Al1–N1 2.054 → 1.946", "Al3–N2 2.005 → 1.913", "Al5–N1 2.043 → 1.955", "Al6–O1 1.788 → 1.870"], "columns": "atom | place at x = 0, in Å from the defect's middle | move to x = 1, in Å | moments at x = 0 and 1, in μB | Bader charges likewise", "nearest_atoms": ["N1 | 0.20 -0.41 0.54 | 0.17 0.04 0.16 | 0.47 0.00 | -1.18 -1.68", "N2 | -0.20 0.41 -0.54 | 0.00 0.05 -0.06 | 0.24 0.00 | -1.36 -1.63", "Al1 | 1.61 0.75 -0.40 | -0.05 0.00 0.05 | 0.04 0.00 | 2.56 2.56", "Al2 | -1.17 -0.60 1.89 | 0.05 -0.01 -0.06 | 0.02 0.00 | 2.57 2.57", "Al3 | -1.03 -0.71 -1.99 | 0.01 0.03 0.07 | 0.04 0.00 | 2.57 2.57", "Al4 | -1.00 2.07 0.26 | 0.03 -0.02 -0.02 | 0.01 0.00 | 2.58 2.58", "Al5 | 1.33 -2.04 0.05 | -0.04 0.05 0.04 | 0.02 0.00 | 2.57 2.57", "Al6 | 1.34 0.90 2.41 | -0.06 -0.06 -0.12 | 0.02 0.00 | 2.58 2.58", "O1 | 2.10 2.29 3.22 | -0.03 -0.03 -0.02 | 0.00 0.00 | -1.73 -1.72"]}, "curves_in_HSE06": {"columns": "x | Q in u½Å | the cell's energy in eV above its own minimum, of N_O–N_O(+1) | of N_O–N_O(0). Brackets mark a point that the curve leaves out, as one charge's electrons are changing their state there or before it, and a dash one that wasn't obtained.", "points": ["-1.14 | -1.84 | 2.619 | 7.126", "-0.86 | -1.39 | 1.419 | 5.219", "-0.58 | -0.94 | 0.619 | 3.668", "-0.30 | -0.49 | 0.160 | 2.420", "0.00 | 0.00 | 0.000 | 1.387", "0.25 | 0.41 | 0.098 | 0.766", "0.50 | 0.81 | 0.372 | 0.336", "0.75 | 1.22 | 0.790 | 0.083", "1.00 | 1.62 | (1.281) | 0.000", "1.32 | 2.15 | (1.985) | 0.140", "1.67 | 2.71 | (2.885) | 0.608", "2.01 | 3.26 | – | 1.419", "2.35 | 3.81 | – | 2.634"]}, "host_crystal": {"primitive_cell_Å": ["-4.7596 0.0000 0.0000", "2.3798 -4.1219 0.0000", "-2.3798 1.3740 4.3321"], "supercell_matrix": [[-2, -3, -1], [0, 2, -1], [3, 0, -1]], "nearest_image_Å": 12.7, "means_over_directions_in_r²SCAN": {"optical_permittivity": 3.1, "static_permittivity": 10.1, "mean_longitudinal_optical_phonon_meV": 108}, "masses_of_one_band_and_valley_in_HSE06": {"electron": {"density_of_states": 0.38, "harmonic_mean": 0.38}, "hole": {"density_of_states": 2.1, "harmonic_mean": 0.9}}}, "notes_on_the_results": {"notes_with_values_in_HSE06_unless_they_name_another_method": ["In HSE06, DD-r²SCAN and HISS the carrier changes its orbital on the defect between the minima. The curves keep to one orbital, so barriers beyond that change are less sure."]}, "run_times": ["HSE06 relaxation and search for lower electronic states in our DFT code, 3 runs (190 atoms): 22 to 24 s each on one H100.", "HSE06 in our DFT code: both charges' relaxations, the points of both curves, and the searches for lower electronic states (190 atoms): 162 s on one H100.", "HSE06 relaxation of the perfect supercell, and band edges in the primitive cell, in our DFT code (190 atoms): 22 s on one H200.", "HSE06 electron–phonon couplings with the band edges in our DFT code (190 atoms): 127 s on one H100.", "DD-r²SCAN in our DFT code: both charges' relaxations, the points of both curves, and the searches for lower electronic states (190 atoms): 223 s on one H100.", "DD-r²SCAN relaxation of the perfect supercell, and band edges in the primitive cell, in our DFT code (190 atoms): 14 s on one H200.", "HISS in our DFT code: both charges' relaxations, the points of both curves, and the searches for lower electronic states (190 atoms): 273 s on one H100.", "HISS relaxation of the perfect supercell, and band edges in the primitive cell, in our DFT code (190 atoms): 28 s on one H200.", "r²SCAN in our DFT code: both charges' relaxations, the points of both curves, and the searches for lower electronic states (190 atoms): 606 s on 32 vCPUs (Intel Xeon 6975P-C).", "r²SCAN relaxation of the perfect supercell, and band edges in the primitive cell, in our DFT code (190 atoms): 12 s on 32 vCPUs (AMD EPYC)."]}